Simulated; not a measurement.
{"formula": "Sr4MgSi2N6", "space_group": "Fddd", "property": "Seebeck coefficient against doping and temperature", "of": {"carriers": "electrons"}, "method": {"name": "Boltzmann equation at a constant relaxation time, on r²SCAN's bands with spin–orbit coupling", "program": "The DFT code and BoltzTraP2 26.3.1", "known_error": "In our only tests with gaps over 1 eV in r²SCAN, on three oxides and TiCoSb, whose gaps reach 2.2 eV, it fell short of all 14 measured coefficients, typically by a third. Our checks add no k-points between the lines that a note describes, so a value can occasionally be off by several times what they show, above all where many bands cross near an edge, as in a supercell."}, "notes": ["Each mass is that of one parabolic band with as many electrons and the same conductivity or Seebeck coefficient.", "The values without an axis are for grains of all orientations side by side.", "While one sign of carrier conducts, the coefficient depends on how the relaxation time changes with energy, and not on its length. The second set of values has scattering in proportion to the density of states, which in doped crystals missed measurements by more, nearly always falling short, and sometimes had the wrong sign.", "Doping only moves the Fermi level in the static crystal's bands, which is crude at 10²¹ per cm³. Phonon drag and polarons are left out, and whether the crystal can be so doped or so heated isn't calculated.", "The remaining notes are on the crystal's structure and ground state.", "The gap in r²SCAN is typically 20 to 30% too narrow, by our tests."], "structure": {"origin_choice": 2, "cell": {"a": 7.737, "b": 10.449, "c": 19.828}, "sites": [["Sr", "16g", 0.125, 0.125, 0.2912], ["Sr", "16g", 0.125, 0.125, 0.4741], ["Mg", "8a", 0.125, 0.125, 0.125], ["Si", "16e", 0.4675, 0.125, 0.125], ["N", "16f", 0.125, 0.4979, 0.125], ["N", "32h", 0.0871, 0.3707, 0.4456]], "relaxed_in": "r²SCAN", "starting_structure": "a guess, made by putting other elements into another crystal's structure, and relaxing or resizing it with learned potentials"}, "values": {"net_doping_per_cm3": [1e+18, 1e+19, 1e+20, 1e+21], "seebeck_coefficient_microvolt_per_K": {"300 K": [-369, -182, -56, -44], "600 K": [-468, -275, -125, -71], "900 K": [-553, -359, -192, -95]}, "seebeck_coefficient_with_scattering_by_density_of_states_microvolt_per_K": {"300 K": [-322, -140, -24, 28], "600 K": [-408, -215, -51, 64], "900 K": [-468, -272, -92, 46]}, "seebeck_coefficient_by_axis_microvolt_per_K": {"a": {"300 K": [-370, -183, -57, -45], "600 K": [-471, -278, -130, -74], "900 K": [-559, -364, -199, -96]}, "b": {"300 K": [-369, -182, -54, -40], "600 K": [-464, -271, -114, -61], "900 K": [-541, -346, -177, -84]}, "c": {"300 K": [-369, -182, -56, -45], "600 K": [-469, -277, -129, -75], "900 K": [-558, -364, -199, -102]}}, "conductivity_over_relaxation_time_1e18_per_ohm_m_s": {"300 K": [0.072, 0.7, 6.2, 30], "600 K": [0.065, 0.64, 5.5, 26], "900 K": [0.051, 0.5, 4.3, 23]}, "conductivity_over_relaxation_time_by_axis_1e18_per_ohm_m_s": {"a": {"300 K": [0.082, 0.81, 7.1, 40], "600 K": [0.075, 0.74, 6.4, 34], "900 K": [0.06, 0.59, 5.2, 29]}, "b": {"300 K": [0.069, 0.68, 5.9, 22], "600 K": [0.062, 0.61, 5.1, 20], "900 K": [0.047, 0.46, 3.8, 17]}, "c": {"300 K": [0.063, 0.62, 5.4, 30], "600 K": [0.058, 0.57, 4.9, 25], "900 K": [0.046, 0.45, 3.9, 22]}}, "fermi_level_above_the_conduction_band_bottom_eV": {"300 K": [-0.04, 0.03, 0.19, 0.41], "600 K": [-0.15, -0.02, 0.16, 0.39], "900 K": [-0.29, -0.11, 0.1, 0.36]}, "conductivity_mass_in_electron_masses": {"300 K": [0.39, 0.4, 0.46, 0.92], "600 K": [0.43, 0.44, 0.52, 1.1], "900 K": [0.55, 0.56, 0.66, 1.2]}, "seebeck_mass_in_electron_masses": {"300 K": [0.38, 0.38, 0.41, 1.5], "600 K": [0.41, 0.42, 0.51, 1.2], "900 K": [0.53, 0.54, 0.65, 1.1]}, "highest_power_factor_over_relaxation_time_1e10_W_per_m_K2_s": {"300 K": 6.9, "600 K": 15, "900 K": 22}, "doping_at_that_power_factor_per_cm3": {"300 K": 6e+20, "600 K": 6e+20, "900 K": 6e+20}, "seebeck_coefficient_at_that_power_factor_microvolt_per_K": {"300 K": -55, "600 K": -86, "900 K": -117}, "with_a_coefficient_of_at_least_100_microvolt_per_K": {"highest_power_factor_over_relaxation_time_1e10_W_per_m_K2_s": {"300 K": 2.5, "600 K": 12}, "doping_at_that_power_factor_per_cm3": {"300 K": 2e+19, "600 K": 3e+20}, "seebeck_coefficient_at_that_power_factor_microvolt_per_K": {"300 K": -134, "600 K": -100}}, "gap_of_these_bands_eV": 2.49}, "ground_state": {"method": "r²SCAN", "program": "dft", "energy_above_hull_meV_per_atom": 0, "magnetic_order": "none"}, "notes_on_the_results": {"notes": ["The bands have a gap of 2.49 eV, against a gap of 2.49 eV without spin–orbit coupling.", "Within 0.3 eV of their bottom, the conduction bands have minima at Γ (one valley).", "The sums count the calculated bands' states within 1.2 eV of the band edges, with BoltzTraP2's limit on the Fermi function's argument (fd._FD_XMAX) set to 60. For the second set, our script finds the mean squared velocity at each energy in bins of 0.005 meV, on up to eight randomly shifted k-meshes.", "BoltzTraP2 interpolated the bands from 932 k-points that symmetry leaves distinct, and misses further points near the edges by about 1 meV. The crystal's lattice planes lie up to 9.9 Å apart, so each k-point near a band edge was put on a line of 16 across the zone, at right angles to those planes. As a check, the sums were repeated with lines of half as many, and with a Fourier series that is smoother from one line to the next, each time with other random shifts. That changes the given tables of Seebeck coefficients and conductivities by 2% or less, with a coefficient's size taken as at least 86 μV/K and at most 500.", "The highest power factor is sought among the dopings of 10¹⁷ to 10²¹ per cm³ that give the coefficient the carriers' own sign, and leave the Fermi level within 0.5 eV of the gap. At 300 and 600 K its coefficient is under 100 μV/K in size, so the carriers' own conduction of heat would leave a poor thermoelectric."]}, "run_times": {"this_property": ["r²SCAN+SOC single point with band energies, 3 runs (26 atoms, 32 k-points): from 41 s (bands at 26 k-points) to 2.4 min (bands at 163 k-points) on 16 vCPUs (AMD EPYC), summing to 4.8 min.", "r²SCAN+SOC single point with band energies, 3 runs (26 atoms, 32 k-points): from 2.8 min (bands at 221 k-points) to 8.2 min (bands at 220 k-points) on 16 vCPUs (Intel Xeon), summing to 14 min.", "BoltzTraP2, band interpolation and Boltzmann transport, 3 runs (26 atoms, 19 bands): from 17 s (487 irreducible k-points) to 34 s (932 irreducible k-points) on 4 vCPUs (AMD EPYC), summing to 76 s.", "BoltzTraP2, band interpolation and search for valleys (26 atoms, 19 bands, 276 irreducible k-points): 2 s on 4 vCPUs (Intel Xeon).", "Together these used 5.2 vCPU-hours."]}}